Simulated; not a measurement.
{"formula": "Mg5Au", "space_group": "Cmmm", "property": "Bader charges", "method": {"name": "r²SCAN, with Bader's analysis of the density", "program": "our DFT code", "known_error": "In our tests on over 100 crystals, our DFT code's and VASP's mean charges of an element differed by 0.01 e in the median, and by about 0.3 e at most, in perchlorates, where our DFT code's match a calculation with all the electrons."}, "notes": ["Sites are numbered by element in the order of the structure's list, and are given only where an element's atoms differ by 0.05 e or more.", "A Bader charge is not an oxidation state: in a salt it's usually smaller, and in an alloy it also counts how the atoms share the space.", "Our own script averages the atoms' charges, and gives any maximum of the density on a bond between two like atoms of a non-metal or metalloid to those atoms.", "Electrons between the atoms, as in an electride, count as an atom's unless the density has a maximum there.", "The values leave out spin–orbit coupling."], "structure": {"cell": {"a": 4.046, "b": 13.341, "c": 4.46}, "sites": [["Mg", "2a", 0, 0, 0], ["Mg", "4i", 0, 0.3364, 0], ["Mg", "4j", 0, 0.1545, 0.5], ["Au", "2c", 0.5, 0, 0.5]], "relaxed_in": "r²SCAN", "starting_structure": "a calculated one from the Alexandria database"}, "values": {"mean_charges_e": {"Mg": 1.0, "Au": -4.67}, "charges_of_unlike_sites_e": {"Mg1": 1.31, "Mg2": 0.93, "Mg3": 0.91}, "mean_basin_volumes_Å3": {"Mg": 11.8, "Au": 58.4}, "electrons_outside_the_atoms_per_formula_unit": 0.3}, "ground_state": {"method": "r²SCAN", "program": "our DFT code", "energy_above_hull_meV_per_atom": 78, "magnetic_order": "none"}, "notes_on_the_results": {"notes": ["The density has maxima away from the nuclei, whose 0.30 electrons per formula unit belong to no atom.", "The basins leave out 2% of the cell, where the density is under 0.001 electrons per bohr³ or belongs to no atom.", "The remaining notes are on the crystal's structure and ground state.", "Another structure of this formula, one from Alexandria in space group Cmcm, lies 15 meV per atom below the crystal."]}, "run_times": {"this_property": ["Our DFT code, r²SCAN single point with Bader charges (6 atoms, 756 k-points): 58 s on 4 vCPUs (Intel Xeon)."]}}